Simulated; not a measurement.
{"material": "amorphous Ti₀.₉Al₀.₁O₁.₉₅ on 4H-SiC", "family": "amorphous insulators on GaN and silicon carbide", "design": {"channel": "4H-SiC", "host": "Ti", "guest": "Al", "share": 0.1, "nitrogen": 0}, "what": "one cell of amorphous Ti₀.₉Al₀.₁O₁.₉₅", "formula": "Al4Ti32O70", "method": "Quenched from the melt with the learned potential PET-MAD, which also gave the vibrations, and relaxed with its cell in r²SCAN (our DFT code). The gap with vibrations is from one snapshot, so its difference from the gap at rest is noisy. A gap is at Γ. It passes over one filled level for every 20 anions, and up to as many empty ones that are spread over fewer than ten atoms. The number of empty levels that are passed over is 1 in r²SCAN, 1 in HSE06, and in dielectric-dependent PBE0 1 at rest and 2 in the snapshot. So those four gaps may not all end on the same level. With 1 empty level passed over in each, and the same filled ones, the gaps would be 3.33, 4.51, 5.26 and 4.89 eV. Our DFT code is version 0.2.0, and VASP is version 6.6.1, in our patched build r10. PET-MAD gives forces in two ways, as the gradient of its energy and by a quicker direct prediction, which needn't agree with it. This cell was quenched with the gradient, and the glasses in the method's own check against measurements with the direct forces. The optical permittivity is from r²SCAN in VASP.", "check_against_measurements": {"summary": "Barriers for holes were compared with 18 photoemission values from three groups, mostly of simple oxides on GaN. A change of insulator within one group's values was 0.63 eV off, against 1.03 eV for predicting no change, but among the metal oxides alone it was hardly better than predicting no change. Barriers for electrons failed the same check (1.6 eV off, no better than no change), and oxynitrides, the interface's own dipole and the other properties are unchecked.", "properties": {"barrier for holes": {"bar": "missed, with an error in a change of 0.63 eV, where 0.5 was allowed and predicting no change gives 1.03", "least_change_taken_as_resolved": "0.65 eV"}}, "failed": {"barrier for electrons": "an error in a change of 1.63 eV, against a bar of 0.50 and 1.60 for predicting no change"}}, "known_limit": "Against 12 measured cases on GaN and SiC, ten of this method's conduction edges were within about 0.8 eV, as often high as low. MgO's was about 3 eV too low, and that of an oxide of Al and Ti 1.5 eV too high. So a change in the barrier for electrons between insulators was no better than predicting none.", "caveats": ["By our own rule, a cell is partly crystallised if its cations' strongest Bragg peak is over half a perfect crystal's. Glassy ones have 0.15 to 0.4 of it, and some lie between.", "The hybrid's gaps of these glasses can miss those of real films by about 2 eV either way. Silica's is 9.9 eV against a measured 8.9 (Afanas'ev and Stesmans, 2000), and MgO's barriers on GaN are 2.3 eV for holes and 0.1 for electrons, against a measured 1.2 and 2.8 (Supardan and colleagues, 2019)."], "quench_ps": 14.4, "partly_crystallised": false, "density_g_cm3": 2.999, "optical_permittivity_zz": 4.04, "gap_ev": {"r2scan": 3.332, "hse06": 4.514, "dielectric_dependent_pbe0": 5.259, "dielectric_dependent_pbe0_with_vibrations": 4.942}, "cations": {"Al": {"anions_around": 4.5, "median_bond_angstrom": 1.783}, "Ti": {"anions_around": 5.094, "median_bond_angstrom": 1.896}}, "largest_force_left_ev_angstrom": 0.031, "structure_from_learned_potential": {"lattice_angstrom": [[11.546, 0.0, 0.0], [0.0, 11.546, 0.0], [0.0, 0.0, 11.546]], "sites_fractional": [["O", 0.8094, 0.7778, 0.2885], ["O", 0.8441, 0.8843, 0.9161], ["O", 0.2548, 0.2425, 0.7868], ["O", 0.4262, 0.7621, 0.7625], ["O", 0.8493, 0.6375, 0.8814], ["O", 0.6214, 0.2084, 0.6101], ["Ti", 0.963, 0.4221, 0.9249], ["Ti", 0.8093, 0.6237, 0.7192], ["Ti", 0.792, 0.444, 0.1683], ["Ti", 0.5007, 0.3192, 0.5981], ["Ti", 0.3147, 0.1755, 0.909], ["Ti", 0.9316, 0.8214, 0.3748], ["Ti", 0.5978, 0.9421, 0.2705], ["O", 0.2387, 0.7071, 0.0386], ["O", 0.2381, 0.1714, 0.0597], ["O", 0.2311, 0.0236, 0.8988], ["Ti", 0.7536, 0.1433, 0.6623], ["O", 0.64, 0.4096, 0.2034], ["O", 0.0298, 0.8597, 0.2492], ["Ti", 0.202, 0.6194, 0.9159], ["O", 0.6407, 0.0175, 0.0283], ["O", 0.4032, 0.6747, 0.5364], ["Ti", 0.3915, 0.8121, 0.6059], ["Al", 0.2284, 0.2372, 0.6379], ["O", 0.178, 0.3219, 0.2643], ["O", 0.7584, 0.1189, 0.8115], ["O", 0.4445, 0.6275, 0.1106], ["O", 0.6928, 0.731, 0.6773], ["O", 0.5619, 0.4686, 0.9697], ["Ti", 0.4652, 0.5724, 0.4292], ["Ti", 0.7003, 0.6719, 0.255], ["Ti", 0.0316, 0.3368, 0.3057], ["O", 0.8691, 0.5347, 0.5939], ["Ti", 0.1901, 0.9622, 0.5324], ["O", 0.486, 0.3794, 0.7425], ["O", 0.0837, 0.5165, 0.9352], ["O", 0.3616, 0.2646, 0.5698], ["O", 0.0841, 0.8905, 0.9723], ["Ti", 0.2731, 0.325, 0.1355], ["O", 0.4483, 0.1048, 0.8852], ["O", 0.3304, 0.9001, 0.4728], ["O", 0.3283, 0.5491, 0.8526], ["O", 0.5885, 0.6461, 0.3622], ["Ti", 0.4338, 0.4368, 0.8747], ["O", 0.2519, 0.8838, 0.675], ["O", 0.6116, 0.8041, 0.179], ["O", 0.7865, 0.9811, 0.6212], ["Al", 0.168, 0.0193, 0.0435], ["O", 0.0487, 0.873, 0.5278], ["O", 0.3434, 0.7664, 0.2703], ["Al", 0.7544, 0.0065, 0.9175], ["O", 0.1823, 0.0998, 0.5908], ["O", 0.0399, 0.0641, 0.1196], ["Ti", 0.9349, 0.8799, 0.6369], ["O", 0.9816, 0.1908, 0.2751], ["O", 0.6369, 0.9017, 0.4162], ["O", 0.7207, 0.5992, 0.1127], ["O", 0.2222, 0.925, 0.1532], ["O", 0.0305, 0.9499, 0.7479], ["O", 0.8337, 0.7961, 0.5177], ["Ti", 0.3115, 0.9094, 0.2922], ["O", 0.8332, 0.0987, 0.0286], ["O", 0.9218, 0.9863, 0.379], ["O", 0.4111, 0.3226, 0.2036], ["O", 0.6186, 0.9294, 0.8369], ["O", 0.9917, 0.6672, 0.408], ["Ti", 0.9613, 0.3663, 0.6201], ["Ti", 0.2966, 0.612, 0.1946], ["Ti", 0.5263, 0.3694, 0.1056], ["Ti", 0.6977, 0.1481, 0.1168], ["O", 0.1331, 0.7369, 0.8303], ["O", 0.9787, 0.4079, 0.4459], ["Ti", 0.1092, 0.7752, 0.1256], ["Ti", 0.1632, 0.9012, 0.8146], ["O", 0.6999, 0.5267, 0.7836], ["Ti", 0.9032, 0.55, 0.4347], ["O", 0.0057, 0.2832, 0.9911], ["Ti", 0.0382, 0.0243, 0.2851], ["O", 0.9371, 0.4088, 0.7743], ["O", 0.6104, 0.7002, 0.9225], ["O", 0.982, 0.7157, 0.0501], ["Ti", 0.575, 0.7892, 0.78], ["O", 0.3562, 0.5389, 0.3242], ["O", 0.7953, 0.5411, 0.3159], ["Ti", 0.9578, 0.7844, 0.9106], ["O", 0.4499, 0.9836, 0.2647], ["O", 0.2571, 0.4787, 0.1055], ["O", 0.4474, 0.8683, 0.0012], ["O", 0.5207, 0.4432, 0.5014], ["O", 0.6766, 0.0755, 0.253], ["O", 0.8039, 0.2696, 0.1546], ["O", 0.873, 0.2375, 0.6156], ["Ti", 0.6927, 0.8655, 0.5551], ["O", 0.1727, 0.0074, 0.3673], ["O", 0.5417, 0.8726, 0.6212], ["O", 0.1071, 0.3286, 0.6185], ["Ti", 0.5219, 0.7451, 0.0554], ["Ti", 0.7109, 0.5615, 0.9369], ["Al", 0.5189, 0.9879, 0.9415], ["O", 0.1463, 0.6608, 0.2245], ["O", 0.3779, 0.3278, 0.9769], ["O", 0.5843, 0.2357, 0.0582], ["O", 0.8169, 0.4435, 0.0012], ["O", 0.9246, 0.7519, 0.7252], ["O", 0.9544, 0.4232, 0.2041], ["Ti", 0.9414, 0.1916, 0.0982]]}, "structure_after_r2scan": {"lattice_angstrom": [[11.748, 0.105, -0.205], [0.105, 11.149, 0.091], [-0.205, 0.091, 11.671]], "sites_fractional": [["O", 0.8034, 0.7815, 0.2909], ["O", 0.8501, 0.8791, 0.9078], ["O", 0.2524, 0.2457, 0.7872], ["O", 0.4409, 0.7496, 0.7604], ["O", 0.8601, 0.6156, 0.8898], ["O", 0.6149, 0.1974, 0.6125], ["Ti", 0.9475, 0.4468, 0.9186], ["Ti", 0.8229, 0.6008, 0.7265], ["Ti", 0.7833, 0.441, 0.1691], ["Ti", 0.4925, 0.3101, 0.5993], ["Ti", 0.3147, 0.1733, 0.9076], ["Ti", 0.9284, 0.8265, 0.3725], ["Ti", 0.5812, 0.9444, 0.281], ["O", 0.2434, 0.7216, 0.0498], ["O", 0.237, 0.1783, 0.0542], ["O", 0.2341, 0.0181, 0.9056], ["Ti", 0.7534, 0.143, 0.6631], ["O", 0.6326, 0.4116, 0.202], ["O", 0.0198, 0.8613, 0.2435], ["Ti", 0.2106, 0.6029, 0.947], ["O", 0.6483, 0.0132, 0.0163], ["O", 0.4051, 0.6643, 0.5362], ["Ti", 0.3968, 0.8023, 0.6099], ["Al", 0.2225, 0.2393, 0.6405], ["O", 0.1772, 0.3335, 0.2482], ["O", 0.7629, 0.124, 0.8111], ["O", 0.4491, 0.6271, 0.1089], ["O", 0.7087, 0.7277, 0.6787], ["O", 0.5599, 0.4694, 0.9654], ["Ti", 0.4694, 0.5679, 0.4271], ["Ti", 0.6954, 0.6738, 0.2581], ["Ti", 0.036, 0.3452, 0.3001], ["O", 0.8626, 0.5328, 0.5802], ["Ti", 0.1873, 0.9561, 0.5394], ["O", 0.4822, 0.3815, 0.7377], ["O", 0.0829, 0.5091, 0.9278], ["O", 0.3514, 0.2629, 0.5723], ["O", 0.0823, 0.8941, 0.98], ["Ti", 0.2702, 0.3317, 0.1253], ["O", 0.4479, 0.1069, 0.8774], ["O", 0.3259, 0.8965, 0.4792], ["O", 0.3273, 0.556, 0.8598], ["O", 0.5921, 0.6436, 0.3679], ["Ti", 0.4338, 0.4378, 0.8692], ["O", 0.2545, 0.8742, 0.6803], ["O", 0.6012, 0.8099, 0.1869], ["O", 0.7919, 0.9769, 0.6268], ["Al", 0.1663, 0.0248, 0.0441], ["O", 0.0479, 0.8691, 0.5328], ["O", 0.3578, 0.7718, 0.2753], ["Al", 0.7619, 0.0065, 0.9154], ["O", 0.1754, 0.0982, 0.5963], ["O", 0.0434, 0.079, 0.1168], ["Ti", 0.9387, 0.8695, 0.6401], ["O", 0.9854, 0.1976, 0.2756], ["O", 0.6368, 0.9036, 0.4209], ["O", 0.7109, 0.6062, 0.1137], ["O", 0.2151, 0.9343, 0.1656], ["O", 0.0343, 0.9366, 0.7535], ["O", 0.8384, 0.795, 0.515], ["Ti", 0.3093, 0.9171, 0.3042], ["O", 0.8339, 0.0989, 0.0295], ["O", 0.928, 0.9945, 0.3754], ["O", 0.4063, 0.3237, 0.1951], ["O", 0.6215, 0.9308, 0.8251], ["O", 0.994, 0.669, 0.401], ["Ti", 0.9557, 0.3719, 0.6157], ["Ti", 0.3064, 0.6275, 0.198], ["Ti", 0.5212, 0.3708, 0.1034], ["Ti", 0.6974, 0.1412, 0.1141], ["O", 0.1371, 0.7313, 0.847], ["O", 0.9816, 0.4085, 0.4417], ["Ti", 0.1089, 0.7805, 0.1295], ["Ti", 0.1705, 0.8903, 0.8186], ["O", 0.6964, 0.5267, 0.7853], ["Ti", 0.9022, 0.553, 0.4287], ["O", 0.9841, 0.2951, 0.9811], ["Ti", 0.042, 0.0267, 0.2808], ["O", 0.9206, 0.4371, 0.7635], ["O", 0.6205, 0.7065, 0.9239], ["O", 0.9941, 0.706, 0.0494], ["Ti", 0.5882, 0.7834, 0.7723], ["O", 0.3651, 0.533, 0.3179], ["O", 0.7928, 0.5363, 0.3127], ["Ti", 0.9705, 0.7817, 0.9102], ["O", 0.4366, 0.0024, 0.2803], ["O", 0.2552, 0.4947, 0.0851], ["O", 0.4544, 0.8698, 0.9952], ["O", 0.5203, 0.4309, 0.4986], ["O", 0.6689, 0.0678, 0.2478], ["O", 0.798, 0.2653, 0.1629], ["O", 0.8671, 0.2429, 0.6144], ["Ti", 0.6992, 0.8594, 0.5579], ["O", 0.1695, 0.006, 0.3741], ["O", 0.5451, 0.8614, 0.6148], ["O", 0.1002, 0.3342, 0.6264], ["Ti", 0.5306, 0.7438, 0.0543], ["Ti", 0.7047, 0.5578, 0.9375], ["Al", 0.5265, 0.9867, 0.9293], ["O", 0.1587, 0.6654, 0.2328], ["O", 0.3784, 0.33, 0.972], ["O", 0.5805, 0.2321, 0.0593], ["O", 0.8024, 0.437, 0.007], ["O", 0.9322, 0.7337, 0.7278], ["O", 0.95, 0.4242, 0.1957], ["Ti", 0.9361, 0.2031, 0.0951]]}, "run_times": ["r²SCAN and HSE06 on the channel's crystal in our DFT code (8 atoms): 8 s on 16 vCPUs (Intel Xeon).", "melt and quench of the insulator on the channel with PET-MAD, 10 runs (283 atoms): 729 to 1,799 s each on 16 vCPUs (AMD EPYC, Intel Xeon).", "r²SCAN relaxation of the stack in our DFT code, 10 runs (379 atoms): 219 to 431 s each on 16 vCPUs (AMD EPYC, Intel Xeon).", "melt, quench and vibrations of the glass with PET-MAD, on its energy's gradient, 6 runs (106 atoms): 1,972 to 2,192 s each on 4 vCPUs (Intel Xeon).", "r²SCAN relaxation of the glass in our DFT code, 6 runs (106 atoms): 150 to 600 s each on 16 vCPUs (AMD EPYC).", "levels of the glass in our DFT code, once with HSE06 and twice with dielectric-dependent PBE0, 6 runs (106 atoms): 259 to 404 s each on 16 vCPUs (AMD EPYC)."]}